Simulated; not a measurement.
{"formula": "CsCuAs", "space_group": "C2/m", "property": "band gap", "method": {"name": "HSE06, without phonons or spin–orbit coupling", "program": "dft", "known_error": "In our tests HSE06 closed several narrow gaps, of up to 0.3 eV, and an optical one of 0.75 eV. A zero can also be false where the real crystal has a lower symmetry."}, "values": {"band_gap_eV": 0.0}, "structure": {"cell": {"a": 13.902, "b": 4.13, "c": 6.651, "beta": 107.49}, "sites": [["Cs", "4i", 0.095, 0, 0.3021], ["Cu", "4i", 0.2122, 0, 0.9031], ["As", "4i", 0.3624, 0, 0.1942]], "relaxed_in": "r²SCAN+rVV10", "starting_structure": "a calculated one from the Alexandria database"}, "ground_state": {"method": "r²SCAN+rVV10", "program": "dft", "energy_above_hull_meV_per_atom": 37, "band_gap_eV": 0.0, "magnetic_order": "none"}, "run_times": {"this_property": ["HSE06 single point with band energies (6 atoms, 80 k-points, bands at 8 k-points): 13 s on 16 vCPUs (AMD EPYC)."]}}